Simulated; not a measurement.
{"formula": "Pd8PtCu2", "space_group": "C2/m", "property": "magnetic ground state among collinear orders", "method": {"name": "r²SCAN", "program": "dft", "known_error": "On metals with no moment on V to Ni or in an f shell in our tests, it told rightly whether a magnet has a net moment or is an antiferromagnet in 4 of 7, gave moments to 7 of 18 that have no magnetic order, and made weak magnets' moments several times too large. Its competing phases and elements may have used any of our builds. Put on one zero, their energies agreed within 0.13 meV per atom in nine of ten, but about one magnetic run in fifty ended in another state."}, "notes": ["The moments are spins alone, and a site's is that within a sphere whose radius is about 0.4 of its atom's shortest bond.", "A label such as Pd1 counts that element's sites, in the structure's order.", "The values with spin–orbit coupling rest on a further run, with no atom moved and the spins started along c. All the others leave it out."], "caution": "Some of these results are doubtful; see the notes after them.", "values": {"magnetic_order": "ferromagnetic", "kind_of_order_is_decided_in_this_method": false, "net_moment_μB_per_formula_unit": 1.5, "magnetisation_T": 0.11, "site_moments_μB": {"Pd1": 0.16, "Pd2": 0.17, "Pd3": 0.21, "Pd4": 0.14, "Pt": 0.18}, "spin_polarisation_at_fermi_level_percent": -11, "with_spin_orbit": {"sizes_of_spin_moments_μB": {"Pd": 0.04}, "net_spin_moment_μB_per_formula_unit": 0.35}, "without_it_on_the_same_k_points": {"sizes_of_spin_moments_μB": {"Pd": 0.12}, "net_spin_moment_μB_per_formula_unit": 1.09}, "list_of_orders": [{"order": "parallel spins (0.2 μB on only 2/3 of the Pd)", "energy_meV_per_magnetic_atom": 0}, {"order": "no moments", "energy_meV_per_magnetic_atom": 0.8}]}, "structure": {"cell": {"a": 13.961, "b": 3.856, "c": 6.098, "beta": 105.21}, "sites": [["Pd", "4i", 0.0911, 0, 0.4486], ["Pd", "4i", 0.1821, 0, 0.9124], ["Pd", "4i", 0.2719, 0, 0.3658], ["Pd", "4i", 0.4553, 0, 0.2647], ["Pt", "2a", 0, 0, 0], ["Cu", "4i", 0.3625, 0, 0.8177]], "relaxed_in": "r²SCAN", "starting_structure": "a calculated one from the Alexandria database"}, "ground_state": {"method": "r²SCAN", "program": "dft", "energy_above_hull_meV_per_atom": 10}, "notes_on_the_results": {"notes": ["By their coarse meshes of k-points, the list's energies can be several meV off.", "The polarisation is averaged over about 0.1 eV, and is negative since it favours the minority spin.", "The magnetic order is undecided, since the lowest states are too close to rank with confidence. One of them has no moments, and the values are for another. DFT often gives a metal weak moments that the real one lacks, so this one's may not be real.", "This is the lowest state found from seven collinear starts. The list's distances and energies, per Pd or Pt atom, are from rougher runs with fewer k-points, on the structure relaxed from parallel spins. With the two compared states relaxed and with the full k-points, the best other state lies 0.8 meV per Pd or Pt atom higher.", "Its states at the Fermi level have no value with spin–orbit coupling, since the ground state and the further runs with it and without it don't all have the same net moment, which may or may not be the coupling's doing."]}}